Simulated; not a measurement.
{"formula": "CaLa2S4", "space_group": "Pnma", "property": "effective masses", "method": {"name": "r²SCAN+rVV10 without spin–orbit coupling or phonons, as the bare bands' conductivity masses, averaged over each edge's carriers at 300 K", "program": "The DFT code and BoltzTraP2 26.3.1", "known_error": "In our tests against HSE06 with spin–orbit coupling, r²SCAN's mean masses were 8% off for the electrons of 12 semiconductors and 13% off for the holes of nine, which were mostly too light."}, "notes": ["A carrier's mass is the harmonic mean over directions.", "The distance to the next band is the least at one k-point, among the states within 0.1 eV of the edge.", "The remaining notes are on the crystal's structure and ground state.", "The gap in r²SCAN+rVV10 is typically 20 to 30% too narrow, by our tests."], "values": {"electron_mass_mₑ": 0.65, "electron_masses_by_direction_mₑ": {"along b": 0.4, "along a": 0.71, "along c": 1.4}, "electron_density_of_states_mass_mₑ": 0.73, "effective_density_of_conduction_states_at_300_K_per_cm3": 1.6e+19, "conduction_bottom_at": "Γ", "distance_to_the_next_conduction_band_eV": 0.18, "hole_mass_mₑ": 1.3, "hole_masses_by_direction_mₑ": {"along c": 0.53, "along b": 4.2, "along a": 4.4}, "hole_density_of_states_mass_mₑ": 2.6, "effective_density_of_valence_states_at_300_K_per_cm3": 1e+20, "valence_top_at": "Γ", "distance_to_the_next_valence_band_eV": 0.0}, "structure": {"cell": {"a": 13.599, "b": 4.075, "c": 13.496}, "sites": [["Ca", "4c", 0.1274, 0.25, 0.075], ["La", "4c", 0.3602, 0.25, 0.2917], ["La", "4c", 0.3878, 0.25, 0.9122], ["S", "4c", 0.02, 0.25, 0.8834], ["S", "4c", 0.2512, 0.25, 0.4744], ["S", "4c", 0.2774, 0.25, 0.7309], ["S", "4c", 0.4697, 0.25, 0.1122]], "relaxed_in": "r²SCAN+rVV10", "starting_structure": "a guess, made by putting other elements into another crystal's structure, and relaxing or resizing it with learned potentials"}, "ground_state": {"method": "r²SCAN+rVV10", "program": "dft", "energy_above_hull_meV_per_atom": 103, "magnetic_order": "none"}, "notes_on_the_results": {"notes": ["The remaining notes are on the crystal's structure and ground state.", "Another structure of this formula, one from the Materials Project in space group I-42d, lies 97 meV per atom below the crystal."]}, "run_times": {"this_property": ["r²SCAN+rVV10 single point with band energies, 6 runs (28 atoms, 12 k-points): from 22 s (bands at 24 k-points) to 3.6 min (bands at 320 k-points) on 16 vCPUs, summing to 13 min.", "r²SCAN+rVV10 single point with band energies (28 atoms, 12 k-points, bands at 1 k-point): 36 s on 4 vCPUs (Intel Xeon).", "BoltzTraP2, band interpolation and Boltzmann transport (28 atoms, 12 bands, 546 irreducible k-points): 10 s on 4 vCPUs (Intel Xeon).", "Together these used 3.5 vCPU-hours."]}}